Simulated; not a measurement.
{"formula": "MgRh2Sn", "space_group": "P4/mmm", "property": "optical response and colour of a metal", "method": {"name": "r²SCAN", "program": "dft", "known_error": "In our tests on 21 metals, its reflectance near 633 nm missed the measured one by 4 percentage points in the median, but by 19 to 28 in copper, TiN and AuAl₂, and in an earlier test by 38 in VN."}, "notes": ["The spectrum is that of independent particles, without local fields or spin–orbit coupling. The free electrons' damping isn't calculated, but taken as 0.1 eV. The transitions between bands are smeared by 0.1 eV, and their lifetimes, which would smooth peaks and dips, are left out.", "A reflectance is a flat surface's at normal incidence, and the colour is that of its mirror reflection in daylight. They and ε are means over polarisations. The film is free-standing and has that mean ε, and the sunlight is AM1.5G. The sphere is far smaller than the wavelength, and a value for a range is a mean over photon energy.", "The lowest plasmon is taken as the first energy at which ε₁ rises through zero with an ε₂ under 2, or under 5 if that zero is sharp. The strongest peak of energy loss can lie far higher. Over 8 eV ε₁ often grazes zero, so the plasmon can be many eV wide, and another zero could have counted. Its energy hasn't been tested against measurement."], "values": {"unscreened_plasma_energy_of_free_electrons_eV": 3.66, "least_unscreened_plasma_energy_over_polarisations_eV": 3.26, "polarisation_of_plasmon_and_onset": "along c", "lowest_plasmon_eV": 17.43, "interband_onset_eV": null, "reflectance_percent": {"450 nm": 50, "550 nm": 50, "633 nm": 51, "650 nm": 51}, "permittivity_at_633_nm": {"ε1": 1.5, "ε2": 18}, "interband_ε2": {"0.5 eV": 71, "0.75 eV": 32, "1 eV": 25, "1.25 eV": 23, "1.5 eV": 21, "2 eV": 18, "3 eV": 11, "5 eV": 6.9}, "colour_CIELAB": {"L*": 76, "a*": 0, "b*": 0, "C*": 0}, "sunlight_absorbed_by_an_opaque_piece_percent": 45, "daylight_through_a_10_nm_film_percent": 26, "width_of_hyperbolic_range_eV": 0.0, "absorption_of_a_small_sphere_in_water_um2_per_um3": {"400 to 700 nm": 18, "700 to 1350 nm": 6.1}, "mean_interband_ε2_from_800_to_2500_nm": 30}, "structure": {"cell": {"a": 4.354, "c": 3.285}, "sites": [["Mg", "1a", 0, 0, 0], ["Rh", "2e", 0, 0.5, 0.5], ["Sn", "1c", 0.5, 0.5, 0]], "relaxed_in": "r²SCAN", "starting_structure": "a calculated one from the Open Quantum Materials Database"}, "ground_state": {"method": "r²SCAN", "program": "dft", "energy_above_hull_meV_per_atom": 32, "magnetic_order": "none"}, "notes_on_the_results": {"notes": ["The free electrons' plasma energy is 3.66 eV (3.3 across c and 4.4 along c). The plasmon is given for light polarised along c, where the crystal conducts best. That polarisation's ε₁ first rises through zero at 2.22 eV, but with an ε₂ of 13 that is too damped to count as a plasmon. The lowest zero that is sharp, or has little loss, is the plasmon at 17.43 eV.", "Up to 8 eV, the mean ε₂ of the transitions between bands has local peaks of 100 at 0.4 eV and 8.6 at 5.4 eV. For light polarised along c, the ε₂ of the transitions between bands is already over 1 at 0.3 eV, the lowest energy that is looked at, so no onset is given. A clear window, in which it stays under 1 just above the plasmon, is looked for only where the plasmon lies under 5 eV.", "At 633 nm, by axis, ε is 3.4 + 19i across c and −2.3 + 15i along c. Depending on the polarisation, it reflects 50% across c and 53% along c, a contrast of 2 points by the unrounded values.", "The absorption of a small sphere of it in water has no strong, clear peak between 0.5 and 5 eV, but rises to 38 μm² per μm³ by 5 eV. The sphere's plasmon needs ε₁ near −3.5 and a small ε₂.", "From 0.90 eV to 2.22 eV, ε₁ is negative for one polarisation and positive for another, and that is the widest of several such stretches. But to count as hyperbolic it has to be larger in size than ε₂ in both, and no such range is 0.05 eV wide. Within that stretch it comes nearest at 1.84 eV, where ε is 3.5 + 19i across c and −2.8 + 17i along c.", "The remaining notes are on the crystal's structure and ground state.", "The crystal lies 32 meV per atom above another structure of this formula, one from the Materials Project in space group Fm-3m."]}, "run_times": {"this_property": ["r²SCAN single point with independent-particle optics (4 atoms, 882 k-points, 441-point k-mesh for the optics, 61 bands, k·p interpolation between the k-points): 25 s on 4 vCPUs (AMD EPYC)."]}}